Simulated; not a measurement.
{"formula": "Sc4RuCu3", "space_group": "P4/mmm", "property": "Mössbauer parameters", "of": {"nucleus": "99Ru"}, "method": {"name": "r²SCAN", "program": "dft", "known_error": "In our tests its isomer shifts missed 11 measured ones by 0.06 mm/s on average, of a range of 1.9."}, "notes": ["The parameters are for atoms at rest. Velocities are for the γ ray of 89.4 keV. The coupling is eQVzz, for the excited level's tabulated quadrupole moment Q of +231 mb (Stone, IAEA, INDC(NDS)-0833, 2021).", "The isomer shift is against Ru metal, from the density at the nucleus by a straight line that is fitted to the measured shifts of 11 sites. Four of those are complex ions, which we calculated in salts of our own choice. We haven't compared this nucleus's calculated couplings with measured ones."], "values": {"sites": {"Ru": {"isomer_shift_mm_per_s": -0.04, "quadrupole_coupling_mm_per_s": 0.4, "Vzz_1e21_V_per_m2": 5.19, "asymmetry": 0, "Vzz_axis": "along c"}}}, "structure": {"cell": {"a": 3.232, "c": 12.88}, "sites": [["Sc", "2g", 0, 0, 0.1194], ["Sc", "2g", 0, 0, 0.3741], ["Ru", "1c", 0.5, 0.5, 0], ["Cu", "1d", 0.5, 0.5, 0.5], ["Cu", "2h", 0.5, 0.5, 0.2488]], "relaxed_in": "r²SCAN", "starting_structure": "a calculated one from the Alexandria database"}, "ground_state": {"method": "r²SCAN", "program": "dft", "energy_above_hull_meV_per_atom": 1, "magnetic_order": "none"}, "notes_on_the_results": {"notes": ["By Löwdin's projections, Ru's d orbitals hold 7.60 electrons, and dxy + dx²−y² − (dxz + dyz)/2 − dz² is −0.07, with z along the axis of Vzz. These counts move charge from anions to cations, so they compare only between sites with like neighbours, and to about 0.03 electron. A positive imbalance makes Vzz more positive, but uneven p orbitals, which aren't counted, often outweigh it."]}, "run_times": {"this_property": ["r²SCAN single point with electric field gradients (8 atoms, 2,888 k-points): 19 s on 16 vCPUs (AMD EPYC).", "r²SCAN single point with electric field gradients (8 atoms, 1,452 k-points): 32 s on 4 vCPUs (AMD EPYC).", "r²SCAN single point (8 atoms, 676 k-points): 26 s on 4 vCPUs (AMD EPYC).", "Together these used 8.9 vCPU-minutes."]}}